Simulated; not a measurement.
{"formula": "CsF", "space_group": "Fm-3m", "property": "relaxed structure and ground state", "method": {"name": "r²SCAN-L", "program": "VASP 6.6.1", "in_general": "The crystal is relaxed with density functional theory in VASP, a plane-wave PAW code, using r²SCAN-L, a meta-GGA functional that takes the density's Laplacian in place of the orbitals' kinetic energy, with spin. DFT starts from a learned potential's guess (PET-MAD or PET-OMat) where that lies near the starting structure, and from the starting structure too where the guess goes far. A few collinear magnetic orders are tried wherever a moment survives, and the relaxation keeps the starting symmetry unless such an order lowers it. All this is at 0 K, for perfectly ordered crystals, without zero-point energy, spin–orbit coupling, a Hubbard U or long-range dispersion forces. VASP gives the energies, forces and stresses, and our own optimiser moves the atoms and the cell, with the stress corrected for the finite cutoff. With moments it converges badly in VASP at these settings. In our tests on 16 small magnets a tenth of its runs failed, and only four crystals had a result after four or more hours on 16 CPUs. Four elements that it doesn't take here converged in it to energies that seem too low by over 0.1 eV per atom, and a compound could do the same.", "caveats": ["In our tests this functional took one or more elements, which it isn't run on, to energies that seem too low by over 0.1 eV per atom. A compound could do the same."]}, "values": {"volume_Å3_per_atom": 26.99, "density_g_per_cm3": 4.67, "formation_energy_eV_per_atom": -2.748, "band_gap_eV": 5.71, "least_direct_gap_eV": 5.8, "magnetic_order": "none"}, "structure": {"cell": {"a": 5.999}, "sites": [["Cs", "4a", 0, 0, 0], ["F", "4b", 0.5, 0.5, 0.5]], "relaxed_in": "r²SCAN-L", "starting_structure": "a measured one from the Crystallography Open Database", "before_relaxation": {"space_group": "Fm-3m", "cell": {"a": 6.008}, "sites": [["Cs", "4a", 0, 0, 0], ["F", "4b", 0.5, 0.5, 0.5]]}}, "measured": ["Measured at an unlisted temperature: a = 6.008 Å (Wyckoff, Crystal Structures, volume 1, 1963; COD 9008621). The relaxed volume is 0.5% smaller."], "notes_on_the_results": {"notes": ["Relaxed CsF: space group Fm-3m, 2 atoms in the primitive cell, 26.99 Å³ per atom, 4.67 g/cm³", "Neighbours: Cs has 6 F at 3.00 Å [CsF₆ octahedron]. F has 6 Cs at 3.00 Å.", "Formation energy: −2.748 eV per atom, from bcc Cs (space group Im-3m) and F₂ molecules.", "Magnetism: no moments survive from a start with parallel spins.", "Band gap (r²SCAN-L): 5.71 eV, indirect, from X to Γ. The least direct gap is 5.80 eV, at X."]}, "run_times": {"this_calculation": ["VASP, r²SCAN-L single point, 2 runs (2 atoms): 39 s (5×5×5 k-mesh, spin-polarised, light settings) and 44 s (7×7×7 k-mesh) on 4 vCPUs (AMD EPYC).", "The learned potential PET-OMat, finite-difference Hessian to precondition DFT's relaxation (2 atoms): 9 s on 4 vCPUs (AMD EPYC).", "VASP, r²SCAN-L relaxation (2 atoms, 5×5×5 k-mesh, 3 steps): 79 s on 4 vCPUs (AMD EPYC).", "VASP, r²SCAN-L single point with band energies (2 atoms, 6×6×6 k-mesh, bands at 52 k-points): 89 s on 4 vCPUs (AMD EPYC).", "Together these used 17 vCPU-minutes."]}}